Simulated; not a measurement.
{"formula": "HgCd3Te4", "space_group": "P-43m", "property": "Pockels effect", "method": {"name": "r²SCAN perturbation theory for χ⁽²⁾, the Raman tensors and the Born charges, and r²SCAN+rVV10 finite displacements for the vibrations at Γ, in a clamped cell at 0 K and at low optical frequency", "program": "The DFT code, with our own scripts for combining those by Veithen, Gonze and Ghosez's formula", "known_error": "In our tests on three crystals whose gaps in r²SCAN are under 1.5 eV, CdSe's r was 0.9 times the measured one, GaAs's 1.4 times, and CuCl's had the wrong sign."}, "notes": ["r is in Voigt's notation, with x, y and z along a, b and c. Symmetry gives the entries that aren't listed, and all change sign in the inverted crystal.", "Each largest value is over all polarisations of the light and directions of the field. The field's sense, which isn't given, is the one that makes r positive, and its parts' signs follow that.", "A field E changes the refractive index n by −n³rE/2.", "A direction in square brackets is a lattice vector's.", "If spin–orbit coupling, which this response leaves out, makes the real gap narrower than r²SCAN's is without it, the electrons' response is probably larger, and if it closes or inverts the gap these values don't hold.", "The tests that give the known error had no compound of Hg.", "The remaining notes are on the crystal's structure and ground state.", "The ground state's two gaps alone don't show whether spin–orbit coupling has inverted the bands.", "Without spin–orbit coupling, a narrow gap in r²SCAN+rVV10 of a compound of Sb, Te, Hg or Tl can be too wide as well as too narrow.", "With spin–orbit coupling a gap in r²SCAN+rVV10 is usually too narrow, unless the bands are inverted, so it needn't be nearer the real one than the gap without."], "values": {"largest_r_pm_per_V": 10.8, "largest_n3r_pm_per_V": 282, "largest_n3r_over_the_permittivity_along_the_field_pm_per_V": 21.3, "of_the_largest_r": {"light_polarised": "along [111]", "field": "along [111]", "electrons_part_pm_per_V": 8.36, "ions_part_pm_per_V": 2.48, "clamped_permittivity_along_the_field": 13.2, "vibrations_that_give_most": [{"frequency_cm-1": 21, "part_pm_per_V": 1.67, "kinetic_energy": "43% on Hg, 30% on Te and 28% on Cd"}, {"frequency_cm-1": 135, "part_pm_per_V": 0.36, "kinetic_energy": "65% on Cd and 35% on Te"}, {"frequency_cm-1": 147, "part_pm_per_V": 0.28, "kinetic_energy": "57% on Te and 42% on Cd"}]}, "r_pm_per_V": {"r41": -9.39}, "electrons_parts_pm_per_V": {"r41": -7.24}, "ions_parts_pm_per_V": {"r41": -2.15}, "refractive_index": 2.961}, "structure": {"cell": {"a": 6.519}, "sites": [["Hg", "1a", 0, 0, 0], ["Cd", "3c", 0, 0.5, 0.5], ["Te", "4e", 0.2506, 0.2506, 0.2506]], "relaxed_in": "r²SCAN+rVV10", "starting_structure": "an ordered model of a disordered alloy, made by putting other elements into a structure from the Materials Project or the Crystallography Open Database and relaxing it with the learned potential PET-OMat"}, "ground_state": {"method": "r²SCAN+rVV10", "program": "dft", "energy_above_hull_meV_per_atom": 4, "magnetic_order": "none"}, "notes_on_the_results": {"notes": ["The electrons' response keeps r²SCAN's own gap, which is about 0.7 eV on its k-mesh, though a mesh can miss the band edges. The cell is clamped, as above its acoustic resonances, so the part that a piezoelectric strain adds is left out.", "The product n³r is largest for about the same light and field as r.", "The ratio of n³r to the clamped permittivity along the field is largest for about the same light and field as r."]}, "run_times": {"this_property": ["r²SCAN DFPT Raman tensors and χ⁽²⁾ with their ground state (8 atoms, 4×4×4 k-mesh, 7×7×7 k-mesh for the density and further k-points of its own for the field's response): 2.2 min on 16 vCPUs (AMD EPYC).", "r²SCAN+rVV10 finite-difference Γ-point phonons with their ground state (8 atoms, 128 k-points): 31 s on 16 vCPUs (AMD EPYC).", "r²SCAN DFPT permittivity and Born charges with their ground state (8 atoms, 128 k-points, 128-point k-mesh for the density and further k-points of its own for the field's response): 41 s on 16 vCPUs (AMD EPYC).", "Together these used 54 vCPU-minutes."]}}